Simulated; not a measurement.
{"material": "amorphous SiO₂/largely crystalline HfO₂ with an oxide layer of 75% Gd and 25% Lu", "family": "dipole layers between amorphous silica and largely crystalline hafnia", "design": {"dopant": "Gd", "codopant": "Lu", "share": 25}, "added_cations_1e14_per_cm2": {"Gd": 5.44, "Lu": 1.81}, "method": "Learned potentials made this structure. NEP89 quenched the two films, and PET-MAD relaxed them, and then, with every mass set to 25 u, melted the middle of the stack at 5000 K, held it at 3200 K for 4.5 ps, cooled it to 1400 K in 9 ps and then to 100 K, and relaxed it. r²SCAN in VASP at 420 eV (PAW, Γ point, dipole correction) then relaxed it for up to 12 steps, towards 0.12 eV/Å. Atoms tagged 0 stayed where the potentials put them, and those tagged 2 moved as one body. A threshold shift is the vacuum step of a blank, which is the same stack with a layer of HfO₂, less this stack's. The learned potential is poor for open 4f shells, so it melted Y in place of Gd, and only the DFT relaxation tells the two apart. There Gd is trivalent, with its 4f electrons held in the core, so their levels are left out of the gap. Our DFT code has no PAW file of Eu, Gd or Yb with 4f in the core, so VASP calculated these cells. The undoped ones are our DFT code's.", "check_against_measurements": "This method missed its check: for six elements, differences between mean shifts were 0.32 V off, where 0.25 was allowed and predicting no change gives 0.44. That supports a large change's direction, and not its size. The other quantities are unchecked. Measured with Gd alone, in other stacks: about −0.35 V from a cap of unknown dose, though +0.11 V without the gate's silicon overlayer (Caraveo-Frescas et al., Applied Physics Letters, 2012). No measured shift was compared for Lu.", "limits": "There is no silicon channel, gate metal or fixed charge, and the layer was put at the interface by hand. The potentials have no explicit long-range electrostatics. PET-MAD's energies favour large dipoles more than r²SCAN's do, so it probably exaggerates differences between layers. The slab's free faces can set its gap. The melt's height is fixed by an assumed volume for each oxide, which the added thickness mostly repeats.", "note": "This is one small glass. Its step scatters from glass to glass by 0.6 to 1.2 V, depending on the layer, so only the mean of many is a prediction. A state's shares are of its weight inside VASP's PAW spheres, and another division would give other shares.", "zero_of_the_shifts": "The blank only adds HfO₂ to HfO₂, which should shift nothing, yet its vacuum step lies 0.26 ± 0.05 V from that of the stack with no layer, for an unknown cause. So the zero of these shifts is unsure by about that much, and those from the blank were mostly more negative than the measured ones.", "threshold_shift_of_all_cells_V": {"mean": -0.464, "standard_error": 0.085, "cells": 128, "mean_from_the_stack_with_no_layer": -0.2}, "r2SCAN": {"vacuum_step_hafnia_less_silica_eV": -2.334, "slab_gap_eV": 3.673, "highest_filled_state_shares": {"O": 0.94, "Si": 0.0, "Hf": 0.0, "Gd": 0.06, "Lu": 0.0}, "lowest_empty_state_shares": {"O": 0.16, "Si": 0.0, "Hf": 0.82, "Gd": 0.02, "Lu": 0.0}, "threshold_shift_V": 0.39, "largest_force_left_eV_per_angstrom": 0.29, "dopants": {"Gd": {"effective_coordination_number": 5.35, "oxygen_bond_angstrom": 2.308, "share_of_its_oxygens_on_Si": 0.45, "share_of_its_oxygens_on_Hf": 0.58}, "Lu": {"effective_coordination_number": 4.86, "oxygen_bond_angstrom": 2.171, "share_of_its_oxygens_on_Si": 0.5, "share_of_its_oxygens_on_Hf": 0.7}}, "Si_O_Si_bridges": 40, "oxygens_on_one_Si": 16, "O_O_bonds": 0}, "structure_from_the_learned_potentials": {"cell_angstrom": [10.5, 10.5, 29.0], "elements": "O O O O O Si Si O Si Si Si Si O O O O O O Si O O O Si O Si Si O Si Si O O O O O O Si O O O O Si O O O O Si Si Si O O O Si Si Si O O O O O O O Si O O O Si O O Si Si O O Hf Hf O Hf Hf O Hf O O O O O Hf O O O O Hf O O Hf Hf Hf Hf Hf O Hf O O Hf Hf O O O O O O O O Hf O O Hf O Hf O O O O O Hf O O Hf O O O O O Hf O O O O Hf O Hf O O O Hf O O Gd O Gd Gd O O O Gd O Lu O O Gd O O Gd O O Lu", "tags": "11100010101011010011110001001100010111001110101101010011110111000111000021212112221112111112212111112221211122222222222121111112212221112112122211111111111111111111", "positions_angstrom": [[7.376, 0.711, 9.731], [1.404, 8.43, 9.832], [3.227, 7.947, 15.593], [3.056, 2.138, 5.134], [9.836, 2.84, 7.426], [6.588, 8.017, 8.383], [9.628, 6.581, 12.071], [6.633, 6.939, 7.179], [2.912, 8.264, 9.278], [5.746, 5.693, 6.691], [5.681, 3.803, 12.008], [9.728, 3.36, 5.872], [9.508, 9.873, 10.248], [2.513, 7.607, 12.964], [7.892, 8.933, 8.229], [2.004, 2.725, 11.332], [4.562, 0.267, 6.301], [6.863, 2.815, 7.366], [7.284, 5.955, 10.341], [10.014, 2.054, 12.204], [6.164, 2.217, 11.895], [6.424, 7.169, 9.735], [1.737, 2.535, 5.967], [1.404, 1.349, 7.044], [3.181, 6.99, 6.547], [9.893, 5.897, 9.46], [0.522, 5.616, 8.376], [4.098, 9.515, 7.168], [10.422, 8.558, 10.385], [1.395, 9.535, 14.708], [2.936, 9.624, 8.319], [5.341, 8.984, 8.057], [10.031, 4.957, 5.997], [10.358, 5.565, 11.003], [1.696, 6.51, 6.145], [0.703, 1.7, 11.19], [3.771, 8.093, 10.644], [5.146, 6.992, 12.714], [3.284, 7.019, 8.181], [5.412, 4.876, 8.052], [2.013, 8.039, 14.433], [0.461, 1.699, 9.57], [8.381, 5.314, 9.299], [1.871, 3.975, 6.736], [4.129, 4.123, 11.6], [6.883, 3.196, 5.772], [2.828, 3.593, 12.427], [7.542, 9.729, 15.812], [3.531, 8.483, 6.045], [8.494, 10.417, 14.741], [0.426, 2.668, 5.012], [3.986, 8.019, 12.296], [5.512, 3.273, 8.167], [0.095, 1.511, 7.999], [9.627, 7.484, 9.465], [8.03, 6.697, 11.618], [10.295, 8.062, 11.94], [2.038, 4.64, 13.319], [6.562, 4.777, 5.642], [4.848, 0.388, 10.55], [1.331, 0.332, 11.871], [8.479, 10.24, 9.024], [9.449, 0.382, 7.901], [4.343, 6.039, 5.966], [8.344, 2.953, 5.164], [6.058, 1.387, 10.442], [5.598, 2.702, 9.612], [6.537, 4.736, 11.006], [0.892, 5.282, 6.837], [4.426, 1.811, 5.925], [4.299, 2.592, 7.348], [5.72, 2.302, 5.076], [7.426, 1.602, 23.558], [0.183, 1.729, 19.587], [2.173, 0.458, 23.978], [0.225, 5.038, 19.707], [3.926, 1.608, 23.558], [2.201, 4.838, 20.26], [4.166, 8.411, 19.69], [2.17, 5.712, 23.986], [0.423, 2.862, 21.979], [9.173, 8.151, 23.927], [0.402, 2.367, 15.152], [0.684, 8.314, 17.406], [3.747, 0.992, 20.105], [5.678, 0.458, 23.981], [1.971, 1.625, 20.354], [3.533, 2.55, 13.509], [3.788, 5.514, 17.575], [7.142, 10.05, 18.776], [5.682, 3.257, 16.356], [0.421, 5.387, 22.171], [3.921, 6.862, 23.556], [1.987, 6.538, 16.957], [9.174, 9.519, 22.449], [7.33, 4.721, 16.677], [7.441, 2.759, 19.841], [3.93, 0.054, 18.303], [9.44, 7.664, 18.149], [9.23, 3.833, 20.389], [9.171, 5.71, 23.988], [0.422, 1.604, 23.559], [5.675, 9.523, 22.453], [5.586, 9.747, 20.405], [5.673, 5.714, 23.985], [3.178, 7.942, 18.028], [3.944, 2.758, 18.789], [0.829, 0.895, 17.874], [7.426, 0.136, 22.16], [5.673, 2.9, 23.933], [9.174, 2.896, 23.941], [2.172, 9.525, 22.449], [2.17, 8.153, 23.921], [0.422, 8.113, 21.968], [7.424, 6.859, 23.558], [0.422, 0.14, 22.163], [9.173, 4.269, 22.466], [7.433, 2.859, 21.98], [5.669, 8.154, 23.927], [9.422, 6.525, 19.937], [3.924, 8.114, 21.969], [2.654, 9.631, 20.341], [1.456, 2.61, 16.751], [8.442, 8.776, 19.627], [8.775, 4.601, 15.509], [4.982, 1.662, 17.311], [0.338, 5.932, 17.931], [7.428, 8.108, 21.971], [3.922, 5.386, 22.172], [5.941, 8.415, 18.397], [3.927, 0.14, 22.165], [5.673, 4.274, 22.463], [2.175, 2.899, 23.933], [4.927, 6.55, 19.941], [8.709, 1.087, 19.614], [6.083, 1.388, 19.137], [0.421, 6.861, 23.555], [5.875, 4.152, 20.296], [4.046, 4.744, 19.405], [9.172, 0.453, 23.979], [7.788, 3.524, 18.137], [7.425, 5.386, 22.172], [2.17, 4.272, 22.462], [3.925, 2.862, 21.976], [5.933, 4.346, 13.514], [7.183, 6.813, 20.029], [5.823, 5.831, 15.643], [6.878, 6.452, 13.742], [3.533, 0.688, 12.186], [6.467, 0.226, 16.713], [3.188, 1.686, 16.304], [1.116, 6.801, 15.087], [4.238, 4.18, 15.041], [8.392, 9.266, 17.174], [5.157, 7.583, 16.592], [9.428, 6.088, 13.548], [1.921, 4.496, 16.136], [2.165, 9.815, 17.03], [4.254, 9.443, 12.991], [0.503, 3.35, 18.497], [10.346, 0.614, 13.842], [7.792, 6.43, 17.772], [6.694, 8.429, 15.279], [0.257, 4.726, 14.562]]}, "structure_after_r2SCAN": {"cell_angstrom": [10.5, 10.5, 29.0], "elements": "O O O O O Si Si O Si Si Si Si O O O O O O Si O O O Si O Si Si O Si Si O O O O O O Si O O O O Si O O O O Si Si Si O O O Si Si Si O O O O O O O Si O O O Si O O Si Si O O Hf Hf O Hf Hf O Hf O O O O O Hf O O O O Hf O O Hf Hf Hf Hf Hf O Hf O O Hf Hf O O O O O O O O Hf O O Hf O Hf O O O O O Hf O O Hf O O O O O Hf O O O O Hf O Hf O O O Hf O O Gd O Gd Gd O O O Gd O Lu O O Gd O O Gd O O Lu", "tags": "11100010101011010011110001001100010111001110101101010011110111000111000021212112221112111112212111112221211122222222222121111112212221112112122211111111111111111111", "positions_angstrom": [[7.445, 0.719, 9.692], [1.431, 8.356, 9.858], [3.378, 7.321, 15.47], [3.056, 2.138, 5.134], [9.836, 2.84, 7.426], [6.588, 8.017, 8.383], [9.702, 6.49, 12.099], [6.633, 6.939, 7.179], [2.93, 8.246, 9.278], [5.746, 5.693, 6.691], [5.716, 3.648, 11.986], [9.728, 3.36, 5.872], [9.524, 9.83, 10.267], [2.65, 7.176, 12.845], [7.892, 8.933, 8.229], [2.178, 2.336, 11.241], [4.562, 0.267, 6.301], [6.863, 2.815, 7.366], [7.307, 5.943, 10.387], [10.202, 1.801, 12.277], [6.298, 2.11, 11.836], [6.467, 7.16, 9.748], [1.737, 2.535, 5.967], [1.404, 1.349, 7.044], [3.181, 6.99, 6.547], [9.904, 5.884, 9.468], [0.522, 5.616, 8.376], [4.098, 9.515, 7.168], [10.468, 8.532, 10.442], [1.571, 9.003, 14.673], [2.936, 9.624, 8.319], [5.341, 8.984, 8.057], [10.031, 4.957, 5.997], [10.419, 5.529, 10.986], [1.696, 6.51, 6.145], [0.785, 1.457, 11.148], [3.831, 8.064, 10.624], [5.315, 6.765, 12.598], [3.284, 7.019, 8.181], [5.412, 4.876, 8.052], [2.143, 7.499, 14.338], [0.436, 1.659, 9.568], [8.388, 5.292, 9.335], [1.871, 3.975, 6.736], [4.169, 3.93, 11.571], [6.883, 3.196, 5.772], [2.876, 3.31, 12.332], [7.777, 9.104, 15.789], [3.531, 8.483, 6.045], [8.657, 9.853, 14.708], [0.426, 2.668, 5.012], [4.101, 7.753, 12.251], [5.512, 3.273, 8.167], [0.095, 1.511, 7.999], [9.642, 7.471, 9.522], [8.105, 6.655, 11.654], [10.329, 8.011, 12.012], [1.871, 4.294, 13.018], [6.562, 4.777, 5.642], [4.958, 0.266, 10.514], [1.356, -0.019, 11.664], [8.518, 10.21, 9.022], [9.449, 0.382, 7.901], [4.343, 6.039, 5.966], [8.344, 2.953, 5.164], [6.112, 1.331, 10.385], [5.599, 2.669, 9.608], [6.586, 4.73, 11.133], [0.892, 5.282, 6.837], [4.426, 1.811, 5.925], [4.299, 2.592, 7.348], [5.72, 2.302, 5.076], [7.662, 0.725, 23.438], [0.366, 1.065, 19.435], [2.409, -0.419, 23.858], [0.462, 4.313, 19.643], [4.161, 0.731, 23.438], [2.412, 3.985, 20.216], [4.405, 7.6, 19.564], [2.406, 4.835, 23.866], [0.659, 1.984, 21.859], [9.409, 7.274, 23.807], [0.56, 1.709, 15.04], [0.912, 7.647, 17.355], [3.948, 0.192, 20.023], [5.914, -0.419, 23.861], [2.141, 0.749, 20.175], [3.557, 2.281, 13.445], [3.761, 4.577, 17.531], [7.378, 9.318, 18.744], [5.987, 2.591, 16.382], [0.656, 4.51, 22.051], [4.157, 5.985, 23.436], [2.161, 5.874, 16.822], [9.41, 8.642, 22.329], [7.535, 4.109, 16.587], [7.681, 2.034, 19.719], [4.154, -0.643, 18.164], [9.697, 6.989, 18.148], [9.526, 2.996, 20.284], [9.407, 4.833, 23.869], [0.658, 0.728, 23.439], [5.91, 8.646, 22.333], [5.795, 8.963, 20.3], [5.909, 4.837, 23.865], [3.466, 7.168, 17.878], [4.213, 1.956, 18.818], [1.0, 0.305, 17.685], [7.662, -0.74, 22.041], [5.908, 2.023, 23.813], [9.41, 2.019, 23.821], [2.408, 8.648, 22.329], [2.406, 7.276, 23.802], [0.658, 7.236, 21.849], [7.66, 5.982, 23.438], [0.658, -0.737, 22.043], [9.409, 3.392, 22.346], [7.668, 1.982, 21.86], [5.905, 7.277, 23.808], [9.63, 5.753, 19.904], [4.16, 7.237, 21.85], [2.893, 8.779, 20.22], [1.606, 2.037, 16.591], [8.693, 8.065, 19.606], [8.85, 3.963, 15.271], [5.211, 0.982, 17.278], [0.621, 5.312, 17.947], [7.664, 7.232, 21.851], [4.158, 4.509, 22.053], [6.186, 7.642, 18.323], [4.162, -0.737, 22.045], [5.909, 3.397, 22.343], [2.411, 2.022, 23.813], [5.1, 5.73, 19.776], [8.932, 0.36, 19.444], [6.351, 0.651, 19.06], [0.657, 5.984, 23.435], [6.109, 3.377, 20.213], [4.216, 3.933, 19.337], [9.408, -0.424, 23.859], [8.023, 3.001, 18.122], [7.661, 4.509, 22.052], [2.406, 3.395, 22.342], [4.161, 1.985, 21.856], [5.908, 4.027, 13.553], [7.401, 5.952, 19.89], [5.97, 5.28, 15.792], [6.986, 6.021, 13.703], [3.578, 0.367, 12.129], [6.661, -0.486, 16.698], [3.468, 1.335, 16.244], [1.243, 6.258, 14.977], [4.38, 3.525, 15.215], [8.623, 8.586, 17.134], [5.342, 7.133, 16.45], [9.514, 5.825, 13.523], [1.945, 3.937, 15.906], [2.323, 9.172, 16.934], [4.284, 9.135, 13.066], [0.739, 2.711, 18.373], [10.465, 0.051, 13.7], [8.149, 5.775, 17.661], [6.938, 7.826, 15.197], [0.308, 4.258, 14.363]]}, "run_times": ["melt and quench of 2 cells with the learned potential PET-MAD, 64 runs (164 atoms): 1,991 to 5,593 s each on 4 vCPUs (AMD EPYC, Intel Xeon).", "r²SCAN relaxation in VASP, 128 runs (164 atoms): 2,190 to 6,919 s each on 16 vCPUs (AMD EPYC, Intel Xeon).", "a step, with no result as it stopped with an error, 8 runs: 3,705 to 4,633 s each on 16 vCPUs (AMD EPYC, Intel Xeon)."]}